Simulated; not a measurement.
{"formula": "Ti6Rh5Au", "space_group": "Immm", "property": "magnetic ground state among collinear orders", "method": {"name": "r²SCAN", "program": "dft", "known_error": "On metals with no moment on V to Ni or in an f shell in our tests, it told rightly whether a magnet has a net moment or is an antiferromagnet in 4 of 7, gave moments to 7 of 18 that have no magnetic order, and made weak magnets' moments several times too large. Its competing phases and elements may have used any of our builds. Put on one zero, their energies agreed within 0.13 meV per atom in nine of ten, but about one magnetic run in fifty ended in another state."}, "notes": ["The moments are spins alone, and a site's is that within a sphere whose radius is about 0.4 of its atom's shortest bond.", "A label such as Ti1 counts that element's sites, in the structure's order.", "The values with spin–orbit coupling rest on a further run, with no atom moved and the spins started along c. All the others leave it out."], "caution": "Some of these results are doubtful; see the notes after them.", "values": {"magnetic_order": "antiferromagnetic", "kind_of_order_is_decided_in_this_method": true, "net_moment_μB_per_formula_unit": 0.0, "site_moments_μB": {"Ti1": [0.38, -0.38], "Ti2": [0.44, -0.44]}, "with_spin_orbit": {"sizes_of_spin_moments_μB": {"Ti": 0.41}}, "without_it_on_the_same_k_points": {"sizes_of_spin_moments_μB": {"Ti": 0.41}}, "list_of_orders": [{"order": "the ground state's order (spins opposed in none of the Ti2–Ti2 pairs at 2.86 Å, all of the Ti1–Ti1 pairs at 3.34 Å and all of the Ti2–Ti2 pairs at 3.44 Å)", "energy_meV_per_magnetic_atom": -14.8}, {"order": "parallel spins", "energy_meV_per_magnetic_atom": -3.6}, {"order": "spins opposed in all of the Ti2–Ti2 pairs at 2.86 Å, none of the Ti1–Ti1 pairs at 3.34 Å and none of the Ti2–Ti2 pairs at 3.44 Å (0.2 μB on Ti)", "energy_meV_per_magnetic_atom": -1.2}, {"order": "no moments", "energy_meV_per_magnetic_atom": 0}]}, "structure": {"cell": {"a": 4.101, "b": 7.156, "c": 12.29}, "sites": [["Ti", "4g", 0, 0.2347, 0], ["Ti", "8l", 0, 0.2572, 0.3304], ["Rh", "2b", 0, 0.5, 0.5], ["Rh", "4i", 0, 0, 0.1696], ["Rh", "4j", 0.5, 0, 0.3372], ["Au", "2c", 0.5, 0.5, 0]], "relaxed_in": "r²SCAN", "starting_structure": "a calculated one from the Alexandria database"}, "ground_state": {"method": "r²SCAN", "program": "dft", "energy_above_hull_meV_per_atom": 48}, "notes_on_the_results": {"notes": ["By their coarse meshes of k-points, the list's energies can be several meV off.", "Spins are parallel out to 2.92 Å, and opposed in all of the Ti1–Ti1 pairs at 3.36 Å and in all of the Ti2–Ti2 pairs at 3.47 Å. The spins form alternating (010) layers, 3.6 Å apart. DFT often gives a metal weak moments that the real one lacks, so this one's may not be real.", "This is the lowest state found from 16 collinear starts. The list's distances and energies, per Ti, are from rougher runs with fewer k-points, on the structure to which parallel spins first relaxed. With the two compared states relaxed and with the full k-points, this state lies 9.7 meV per Ti below parallel spins.", "Parallel spins gain 5.9 meV per Ti over the state without moments, to which they first led, when they are relaxed from the opposed order's symmetrised structure and larger moments. The comparison of the orders is with that state."]}}